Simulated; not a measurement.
{"formula": "Na2Mn2PaTe6", "space_group": "C2/m", "property": "band gap", "method": {"name": "HSE06, without phonons or spin–orbit coupling", "program": "dft", "known_error": "In our tests HSE06 and r²SCAN disagreed on which magnets are half-metals, as on Co₂MnSi and Co₂FeSi, and we have no test of one spin's gap against measurement."}, "notes": ["HSE06 exaggerates a metal's splitting of the spins, and can make a half-metal of one that really has no such gap, or no moments.", "The calculation keeps the crystal's symmetry, so it could miss a gap that needs orbitals or charges to order, or atoms to pair.", "The remaining notes are on the crystal's structure and ground state.", "Few compounds of Pa have been made, so a missing competing phase is likelier than usual.", "A partly filled 5f shell has several states in r²SCAN, and a calculation can end in one that is up to 0.1 eV per atom above the lowest, with another gap and another ranking of the magnetic orders. In our tests, r²SCAN's volumes for metals with moments on uranium, plutonium or americium ran from 6% too small to 15% too large.", "The ground state's moments on protactinium are the spins alone, without the orbital moments that spin–orbit coupling brings. The real moments on protactinium, and their order, may be quite different, and in many such metals they vanish.", "DFT can miss strong correlation in the 5f bands of protactinium, so the real states at the Fermi level may be quite different.", "r²SCAN+rVV10 can give a metal moments that are too large, or that the real one lacks, and can choose the wrong order."], "caution": "The crystal's structure or ground state is in some doubt; see the notes after the results.", "structure": {"cell": {"a": 7.311, "b": 12.113, "c": 7.949, "beta": 107.97}, "sites": [["Na", "4g", 0, 0.1578, 0], ["Mn", "4h", 0, 0.3293, 0.5], ["Pa", "2c", 0, 0, 0.5], ["Te", "4i", 0.283, 0, 0.2864], ["Te", "8j", 0.2412, 0.1734, 0.728]], "relaxed_in": "r²SCAN+rVV10", "starting_structure": "a calculated one from the Alexandria database"}, "values": {"band_gap_eV": 0.0, "gap_of_one_spin_eV": 2.03}, "ground_state": {"method": "r²SCAN+rVV10", "program": "dft", "energy_above_hull_meV_per_atom": 36, "band_gap_eV": 0.0, "band_gap_with_spin_orbit_eV": 0.0, "magnetic_order": "ferromagnetic", "kind_of_order_is_decided_in_this_method": false}, "notes_on_the_results": {"notes": ["The valence and conduction bands overlap, by at least 0.04 eV.", "It is a half-metal in HSE06: the minority spin has a gap of 2.03 eV, with the Fermi level about 0.5 eV above the gap's lower edge.", "In r²SCAN+rVV10 it is a half-metal too.", "The remaining notes are on the crystal's structure and ground state.", "The magnetic order is undecided, since the lowest states are too close to rank with confidence.", "The ground state's bands, in r²SCAN+rVV10, touch or overlap only slightly, and that functional can close a real gap."]}, "run_times": {"this_property": ["HSE06 single point with band energies (11 atoms, 48 k-points, bands at 11 k-points, spin-polarised): 23 min on 16 vCPUs (Intel Xeon).", "HSE06 single point with band energies (11 atoms, 48 k-points, bands at 11 k-points, spin-polarised): 11 min on 32 vCPUs (Intel Xeon).", "PBEsol+U single point, 4 runs (11 atoms, 8 k-points, spin-polarised): 12 s to 2.0 min each on 4 vCPUs (Intel Xeon), summing to 3.1 min.", "PBEsol+U search for the lowest filling of the orbitals (11 atoms, 8 k-points, spin-polarised, light settings): 1.8 min on 4 vCPUs (Intel Xeon).", "Together these used 12 vCPU-hours."]}}